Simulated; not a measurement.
{"formula": "AgCuAl2Te4", "space_group": "I-42m", "property": "doping limits", "method": {"name": "r²SCAN+rVV10 supercells of the charged native defects, at one k-point, corrected for their size, and set against HSE06's band edges", "program": "VASP 6.6.1, with our DFT code for the band edges and the permittivity, and pydefect 0.10.1 for the correction", "known_error": "Where two crystals' limits differed by 0.75 eV or more, the one with the lower value had reached the higher measured carrier density in 26 of 26 p-type pairs, mostly against three oxides, and 36 of 47 n-type ones, and in wide gaps the limits can be too hopeful by 0.7 eV or more."}, "notes": ["The limits are from vacancies of Ag, Cu, Al and Te; interstitial Ag, Cu, Al and Te; the antisites Te on Ag, Te on Cu, Te on Al, Ag on Te, Cu on Te, Al on Te, Al on Ag, Al on Cu, Ag on Al and Cu on Al. Net charges are in brackets, with any spin. With its electrons paired, each is taken at its usual charges, or, if it has none, at growing charges of both signs, up to one that is too great for it, and beyond 4 only as far as its ions' full charges lead. Unpaired electrons are tried where one of those states has a level for them. A listed state needn't be the defect's stable one anywhere in the gap, and at a high charge may include carriers that the host traps beside it. The supercell has 48 atoms, and its images lie 11.4 Å apart. There, at one mean-value k-point, away from Γ, VASP relaxed 73 defect structures with PBEsol, and then, with r²SCAN+rVV10, each defect's best at each charge that it held. A relaxation stops, often at its first step in the second functional, once it is predicted to gain under 4 meV more in the first or 8 meV in the second, and that gain is counted. One that runs out of steps may have up to 50 meV left. The size correction (after Kumagai and Oba) uses a static permittivity of 9.5 to 10.0 by axis.", "A limit is the Fermi level at which the first of these native defects costs nothing, and says nothing of whether a dopant dissolves or is shallow.", "The remaining notes are on the crystal's structure and ground state.", "r²SCAN+rVV10 puts Cu's and Ag's filled d levels too high, so such a compound's gap is typically 0.6 to 1.1 eV too narrow, and can close.", "With spin–orbit coupling a gap in r²SCAN+rVV10 is usually too narrow, so it needn't be nearer the real one than the gap without."], "caution": "Some of these results are doubtful; see the notes after them.", "values": {"host_band_gap_eV": 1.49, "p_type_limit_above_valence_band_eV": -0.32, "n_type_limit_below_conduction_band_eV": 0.8, "growth_for_these_limits": "the best for each doping", "are_only_lower_bounds": true}, "structure": {"cell": {"a": 6.072, "c": 12.382}, "sites": [["Ag", "2a", 0, 0, 0], ["Cu", "2b", 0, 0, 0.5], ["Al", "4d", 0, 0.5, 0.25], ["Te", "8i", 0.2368, 0.2368, 0.3747]], "relaxed_in": "r²SCAN+rVV10", "starting_structure": "a calculated one from the Alexandria database"}, "ground_state": {"method": "r²SCAN+rVV10", "program": "our DFT code", "energy_above_hull_meV_per_atom": 22, "magnetic_order": "none"}, "notes_on_the_results": {"notes": ["Aligned by the mean electrostatic potential, HSE06's valence-band top lies 0.41 eV below r²SCAN+rVV10's, and its conduction-band bottom 0.06 eV above r²SCAN+rVV10's, whose gap is 1.02 eV with the supercell's settings. These values leave out spin–orbit coupling, which narrows the ground state's gap by 0.17 eV. The chemical potentials are bounded by the crystal's competing phases, calculated in our DFT code with r²SCAN+rVV10 at 0 K. Any lower form of its own formula is ignored. These energies put the crystal 22 meV per atom above its competing phases of other formulas, which is within the functional's error, so it is taken as level with them, which narrows the chemical potentials' range or fixes them.", "p-type limit: −0.32 eV, counted from the valence-band top into the gap, and so inside the band. Only with the Fermi level there would Al on Ag (2+) cost nothing. This is with chemical potentials, counted from the elements at 0 K, of −0.14 eV for Ag, −0.14 eV for Cu, −1.45 eV for Al and 0.00 eV for Te, in equilibrium with elemental Te, solid AgAlTe₂ from the Materials Project, solid CuAlTe₂ from the Materials Project and solid CuTe from the Materials Project.", "In that growth, with the Fermi level at the valence-band top, the formation energies, in the order in which the donors would pin it, are 0.65 eV for Al on Ag (2+), 0.66 eV for Al on Cu (2+), 0.65 eV for interstitial Cu (+), 0.72 eV for interstitial Ag (+), 2.37 eV for Te on Ag (3+), 2.61 eV for Te on Cu (3+), 2.71 eV for interstitial Al (3+), 1.02 eV for Te on Al (+), 2.82 eV for the Te vacancy (2+), 3.03 eV for interstitial Al (2+, spin 1/2), 1.55 eV for Te on Ag (+), 1.75 eV for Te on Cu (+), 5.48 eV for Al on Te (3+), 1.96 eV for Al on Ag (+, spin 1/2), 2.23 eV for Ag on Te (+), 4.67 eV for Al on Te (2+, spin 1/2), 2.61 eV for Cu on Te (+), 3.49 eV for the Te vacancy (+, spin 1/2) and 4.16 eV for Al on Te (+). Where a defect costs more at a greater charge, by these energies it never takes that charge with the Fermi level in the gap. Al on Ag (2+) has 4 Te at 2.65 Å, where Ag had 4 Te at 2.74 Å.", "n-type limit: 0.80 eV, counted from the conduction-band bottom into the gap. With the Fermi level there, the Cu vacancy (−) costs nothing. This is with chemical potentials, counted from the elements at 0 K, of 0.00 eV for Ag, 0.00 eV for Cu, −1.11 eV for Al and −0.24 eV for Te, in equilibrium with elemental Cu, solid AgAlTe₂ from the Materials Project, solid CuAlTe₂ from the Materials Project and solid Ag₂Te from the Materials Project.", "In that growth, with the Fermi level at the conduction-band bottom, the formation energies, in the order in which the acceptors would pin it, are −0.80 eV for the Cu vacancy (−), −0.75 eV for the Ag vacancy (−), −1.07 eV for Cu on Al (2−), −1.01 eV for Ag on Al (2−), −0.45 eV for Cu on Al (−, spin 1/2), −0.34 eV for Ag on Al (−, spin 1/2), −0.61 eV for the Al vacancy (3−), −0.29 eV for the Al vacancy (2−, spin 1/2), 2.73 eV for the Te vacancy (3−, spin 1/2), 1.99 eV for the Te vacancy (2−), 3.14 eV for Ag on Te (3−), 3.28 eV for Cu on Te (3−), 2.57 eV for interstitial Te (2−), 2.63 eV for Ag on Te (2−, spin 1/2), 2.69 eV for Cu on Te (2−, spin 1/2), 4.41 eV for Al on Te (3−), 1.59 eV for the Te vacancy (−, spin 1/2), 3.65 eV for Al on Te (2−, spin 1/2), 2.20 eV for Ag on Te (−), 2.35 eV for Cu on Te (−), 2.61 eV for interstitial Te (−, spin 1/2) and 2.79 eV for Al on Te (−). Where a defect costs more at a greater charge, by these energies it never takes that charge with the Fermi level in the gap. For a lower form of interstitial Te (2−) and interstitial Te (3−) there is only a rough estimate from PBEsol, by which each would pin the Fermi level later. Around the Cu vacancy (−), its 4 nearest Te (at first 2.56 Å away) move about 0.1 Å inwards.", "Te on Ag (2+), Te on Cu (2+), Te on Al (3+), Te on Al (2+), Ag on Te (3+), Ag on Te (2+), Cu on Te (3+), Cu on Te (2+), Al on Te (5+) and Al on Te (4+) are left out, since each doesn't hold that charge here, and takes electrons from the valence band or from distant atoms. Whether a defect holds a charge was tested only in PBEsol or r²SCAN, so a state that is left out might be held with the Fermi level between r²SCAN's band edge and HSE06's. The p-type limit lies beyond r²SCAN's own band edge, so such a state could pin the Fermi level sooner. Ag on Cu and Cu on Ag weren't calculated, being neutral at the ions' usual charges. But such an added ion may take another charge, so a limit may be too hopeful. A hole or an electron in a wide orbital that is made of a band's own states is taken to move with that band's edge from r²SCAN to HSE06. The formation energies above include that change, which is 0.83 eV for Al on Te (3+), 0.41 eV for Al on Te (2+, spin 1/2) and 0.06 eV for Al on Ag (+, spin 1/2)."]}, "run_times": {"this_property": ["Our DFT code, r²SCAN single point, 2 runs (8 atoms): 7 s (36 k-points) and 14 s (200 k-points) on 4 vCPUs (AMD EPYC).", "Our DFT code, r²SCAN single point with band energies, 2 runs (8 atoms, 36 k-points): 10 s (bands at 14 k-points) and 15 s (bands at 49 k-points) on 4 vCPUs (AMD EPYC).", "Our DFT code, HSE06 single point with band energies (8 atoms, 75 k-points, bands at 3 k-points): 83 s on 16 vCPUs (AMD EPYC).", "Our DFT code, r²SCAN single point with band energies (8 atoms, 75 k-points, bands at 4 k-points): 8 s on 4 vCPUs (AMD EPYC).", "Our DFT code, r²SCAN DFPT Γ-point phonons, permittivity and Born charges with their ground state (8 atoms, 5×5×5 k-mesh, 9×9×9 k-mesh for the density and further k-points of its own for the field's response): 2.0 min on 16 vCPUs (AMD EPYC).", "pydefect, finite-size charge corrections, 115 runs: 1 to 3 s each on 4 vCPUs, summing to 4.1 min.", "Its runs, timed or not, include those on the perfect crystal, and any on an element, but not those behind its hull of competing phases."]}}